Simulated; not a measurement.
{"formula": "Sr2YAg5S6", "space_group": "C2/m", "property": "point defect", "of": {"defect": "La on Sr's site"}, "method": {"name": "DD-RSH-CAM supercell at one k-point, with the atoms held where r²SCAN left them after a search in PBEsol, and corrected for its size", "program": "VASP 6.6.1, with our DFT code for the band gap and the permittivities, and pydefect 0.10.1 for the correction", "known_error": "Seventeen donors' levels were 0.19 eV from measured ones on average, but the six deeper than 0.1 eV were 0.4 off and the worst 1.7."}, "notes": ["Charges from +1 to −1 were calculated, in a supercell of 70 atoms whose images lie 11.2 Å apart. There, at one mean-value k-point, away from Γ, VASP relaxed ten defect structures with PBEsol, and then, with r²SCAN, the best at each charge that the defect held. A relaxation stops, often at its first step in the second functional, once it is predicted to gain under 4 meV more in the first or 8 meV in the second, and that gain is counted. One that runs out of steps may have up to 50 meV left. The size correction (after Kumagai and Oba) uses a static permittivity of 13.9 to 15.1 by axis.", "The remaining notes are on the crystal's structure and ground state.", "r²SCAN puts Cu's and Ag's filled d levels too high, so such a compound's gap is typically 0.6 to 1.1 eV too narrow, and can close."], "caution": "Some of these results are doubtful; see the notes after them.", "values": {"stable_charges": null, "transition_levels": null}, "structure": {"cell": {"a": 13.724, "b": 4.048, "c": 11.226, "beta": 96.6}, "sites": [["Ag", "2a", 0, 0, 0], ["Ag", "4i", 0.0122, 0, 0.2509], ["Ag", "4i", 0.3479, 0, 0.0415], ["Sr", "4i", 0.2568, 0, 0.6953], ["Y", "2d", 0, 0.5, 0.5], ["S", "4i", 0.1289, 0, 0.4504], ["S", "4i", 0.1579, 0, 0.1135], ["S", "4i", 0.3998, 0, 0.271]], "relaxed_in": "r²SCAN", "starting_structure": "a calculated one, made by putting other elements into a structure from the Materials Project or the Crystallography Open Database and relaxing it with the learned potential PET-OMat"}, "ground_state": {"method": "r²SCAN", "program": "our DFT code", "energy_above_hull_meV_per_atom": 0, "magnetic_order": "none"}, "notes_on_the_results": {"notes": ["VASP then ran DD-RSH-CAM on two of the defect's structures and on the perfect cell, with the atoms held. Those are the states that were stable in r²SCAN or might become so, with any other spin that lay lowest in PBEsol but that neither of the two could hold, and the hybrid hasn't tested any other charge. The valence-band top is the perfect cell's highest level, moved by r²SCAN's step from its k-point to the true top, and the gap of 2.8 eV is DD-RSH-CAM's by our DFT code. DD-RSH-CAM's share of exact exchange falls from 100% at short range to 16% at long range, which is the inverse of the crystal's electronic permittivity, and is half way between at 0.4 Å.", "Its levels in DD-RSH-CAM aren't settled, since at a charge of 0 a carrier has a wide orbital, which in so small a cell gains up to 0.2 eV too much by exchange with itself.", "Counting from the valence-band top, the study from r²SCAN's energies, in HSE06's gap of 2.3 eV, has (+1/0) at 2.17 eV. That puts (+1/0) 0.12 eV below HSE06's conduction-band bottom. That study's energy at a charge of 0 isn't plain r²SCAN's, whose self-interaction tends to spread a carrier. The trapped electron's energy is taken from its orbital, as calculated in the same structure without that carrier. Not all of that study's levels are settled.", "These further numbers aren't settled. By DD-RSH-CAM's own states, at +1 and 0, (+1/0) lies 0.16 eV below the conduction-band bottom. The energy of so spread an electron depends on the cell. At its one k-point, the perfect crystal's lowest empty level lies 0.42 eV above the conduction-band bottom, and the electron gains up to 0.24 eV by exchange with itself."]}, "run_times": {"this_property": ["Our DFT code, r²SCAN DFPT permittivity and Born charges with their ground state (14 atoms, 60 k-points, further k-points of its own for the field's response): 40 s on 16 vCPUs (AMD EPYC).", "Our DFT code, RPA@r²SCAN dielectric matrix at one q-point with its ground state (14 atoms, 3 k-points, 1,292 empty bands, 150 eV screening cutoff): 41 s on 16 vCPUs (Intel Xeon).", "Our DFT code, DD-RSH-CAM single point (14 atoms, 36 k-points): 2.1 min on 16 vCPUs (Intel Xeon).", "Our DFT code, DD-RSH-CAM's screened stand-in single point with band energies (14 atoms, 36 k-points, bands at 2 k-points): 2.7 min on 16 vCPUs (Intel Xeon).", "Our DFT code, r²SCAN single point (14 atoms, 36 k-points): 16 s on 4 vCPUs (Intel Xeon Platinum 8488C).", "Our DFT code, HSE06 single point with band energies (14 atoms, 36 k-points, bands at 2 k-points): 69 s on 16 vCPUs (AMD EPYC).", "Our DFT code, r²SCAN single point with band energies (14 atoms, 96 k-points, bands at 4 k-points): 42 s on 4 vCPUs (Intel Xeon).", "Our DFT code, r²SCAN DFPT Γ-point phonons, permittivity and Born charges with their ground state (14 atoms, 60 k-points, further k-points of its own for the field's response): 82 s on 16 vCPUs (AMD EPYC).", "pydefect, finite-size charge corrections, 16 runs: 2 to 4 s each on 4 vCPUs (AMD EPYC), summing to 38 s.", "Its runs, timed or not, include those on the perfect crystal, and the semilocal search for the defect's structures."]}}